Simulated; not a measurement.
{"formula": "SnP2", "space_group": "Cmmm", "property": "band gap", "method": {"name": "HSE06, without phonons or spin–orbit coupling, but for the values that name the coupling", "program": "dft", "known_error": "In our tests HSE06 closed several narrow gaps, of up to 0.3 eV, and an optical one of 0.75 eV. A zero can also be false where the real crystal has a lower symmetry."}, "caution": "The crystal's structure or ground state is in some doubt; see the notes after the results.", "structure": {"cell": {"a": 3.21, "b": 9.979, "c": 4.42}, "sites": [["Sn", "2a", 0, 0, 0], ["P", "4j", 0, 0.1781, 0.5]], "relaxed_in": "r²SCAN", "starting_structure": "a calculated one from the Alexandria database"}, "values": {"band_gap_eV": 0.0, "band_gap_with_spin_orbit_eV": 0.0}, "ground_state": {"method": "r²SCAN", "program": "dft", "energy_above_hull_meV_per_atom": 80, "band_gap_eV": 0.0, "band_gap_with_spin_orbit_eV": 0.0, "magnetic_order": "none"}, "notes_on_the_results": {"notes": ["When HSE06 is made self-consistent with spin–orbit coupling, there is still no gap.", "The remaining notes are on the crystal's structure and ground state.", "The crystal lies 80 meV per atom above another structure of this formula, one built by analogy with a form of SiP₂, in space group Pa-3."]}, "run_times": {"this_property": ["HSE06 single point with band energies (3 atoms, 300 k-points, bands at 8 k-points): 8 s on 16 vCPUs (AMD EPYC).", "r²SCAN+SOC single point with band energies (3 atoms, 420 k-points, with a search for the band edges over many further k-points): 8 s on 16 vCPUs (AMD EPYC).", "HSE06+SOC single point with band energies (3 atoms, 300 k-points, bands at 4 k-points): 26 s on 16 vCPUs (AMD EPYC).", "Together these used 11 vCPU-minutes."]}}